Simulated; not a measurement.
{"formula": "Ba2InWO6", "space_group": "I4/mmm", "property": "band gap", "method": {"name": "HSE06, without phonons or spin–orbit coupling", "program": "dft", "known_error": "In our one test on a magnet of a 4d or 5d metal HSE06's gap was about 2 eV wider than the measured one, and in 44 magnetic insulators of 3d metals it missed by 0.7 eV on average."}, "notes": ["Those differ slightly, which adds to the error of any difference between the runs, and can by itself fail a check.", "Whether the gap is direct is judged in the zone of the magnetic cell, which is twice as large as the crystal's primitive cell and folds its bands.", "Spin–orbit coupling, which is left out, may change this gap.", "An atomic sphere holds only a third to three quarters of a 4d or 5d ion's spin.", "The remaining notes are on the crystal's structure and ground state.", "The gap in r²SCAN+U may be too narrow, but a U on Mo or W can also open a gap in a crystal that is really a metal.", "The magnetic orders were compared without spin–orbit coupling, which is strong on W, and can change which is lowest.", "r²SCAN+U can choose the wrong magnetic order, or give one to a crystal that really has none.", "A U can give moments to a compound with one d electron that really has none, as it does the metal SrVO₃, and VO₂, whose ions really pair."], "caution": "Some of these results are doubtful; see the notes after them.", "structure": {"cell": {"a": 5.896, "c": 8.173}, "sites": [["Ba", "4d", 0, 0.5, 0.25], ["In", "2a", 0, 0, 0], ["W", "2b", 0, 0, 0.5], ["O", "4e", 0, 0, 0.2661], ["O", "8h", 0.2577, 0.2577, 0]], "relaxed_in": "r²SCAN+U (U = 3 eV on W)", "starting_structure": "a calculated one from the Alexandria database"}, "values": {"band_gap_eV": 1.51, "gap_type": "indirect, but nearly direct", "least_direct_gap_eV": 1.52, "band_gap_with_spin_orbit_eV": null, "sizes_of_the_largest_moments_within_atomic_spheres_μB": {"W": 0.41}}, "ground_state": {"method": "r²SCAN+U", "program": "dft", "energy_above_hull_meV_per_atom": 22, "band_gap_eV": 1.46, "band_gap_with_spin_orbit_eV": 1.44, "magnetic_order": "antiferromagnetic"}, "notes_on_the_results": {"notes": ["HSE06 can hold up moments and open a false gap in a compound of a 4d or 5d metal that is really a metal, as many ruthenates and molybdates are.", "HSE06 with spin–orbit coupling isn't set up here for magnets. The change that the coupling makes in r²SCAN+U would leave a gap of 1.50 eV, but what it does to this partly filled shell there needn't hold in HSE06."]}, "run_times": {"this_property": ["HSE06 single point (20 atoms, 32 k-points, spin-polarised): 24 s on 16 vCPUs (AMD EPYC).", "PBEsol+U single point, 2 runs (20 atoms, 8 k-points, spin-polarised): 7 s each on 4 vCPUs (AMD EPYC).", "PBEsol+U search for the lowest filling of the orbitals (20 atoms, 8 k-points, spin-polarised, light settings): 30 s on 4 vCPUs (AMD EPYC).", "HSE06 single point (20 atoms, 32 k-points, spin-polarised): 2.1 min on 16 vCPUs (AMD EPYC).", "Together these used 43 vCPU-minutes."]}}